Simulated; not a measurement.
{"formula": "Nb4PTe4", "space_group": "Pbam", "property": "relaxed structure and formation energy", "method": {"name": "r²SCAN+rVV10", "program": "dft", "known_error": "On crystals of molecules or chains in our tests, it missed measured formation enthalpies by 0.07 eV per atom and volumes by 3% on average. Its competing phases and elements may have used any of our builds. Put on one zero, their energies agreed within 0.13 meV per atom in nine of ten, but about one magnetic run in fifty ended in another state."}, "notes": ["A learned potential took the relaxation's first steps, and DFT finished it. No distortion of lower symmetry was looked for, except any that an order of spins or orbitals brings, so the crystal may be unstable against one.", "The values with spin–orbit coupling rest on a further run, with no atom moved. All the others leave it out.", "The hull is built from a list of measured and predicted phases of these elements, in the same method. Most of those were relaxed by a learned potential and then loosely by DFT, which in a few left the potential's cell as it was.", "In our tests the cohesive energies of 22 transition metals missed by 0.4 eV per atom on average, and a compound carries its elements' errors in proportion.", "The states at the Fermi level are averaged over about 0.1 eV.", "A label such as Nb1 counts that element's sites, in the structure's order.", "The formation energy is relative to bcc Nb, black P (measured enthalpies usually start from red P or else from white P, which lies higher) and trigonal Te.", "Our list of phases has no other structure of this formula, so none was compared."], "values": {"formation_energy_eV_per_atom": -0.722, "energy_above_hull_meV_per_atom": 0, "cohesive_energy_eV_per_atom": 5.24, "band_gap_eV": 0.0, "states_at_fermi_level_per_eV_per_atom": 0.3, "unenhanced_sommerfeld_coefficient_mJ_per_K2_per_mol_of_atoms": 0.71, "density_g_per_cm3": 6.46, "volume_Å3_per_atom": 26.08, "magnetic_order": "none", "formation_energy_with_spin_orbit_eV_per_atom": -0.717, "band_gap_with_spin_orbit_eV": 0.0, "states_at_fermi_level_with_spin_orbit_per_eV_per_atom": 0.29, "dimensions_of_bonding": 1, "is_polar": false, "nearest_neighbours_Å": {"P–P": 2.42, "Nb–P": 2.54, "Nb–Te": 2.83}, "neighbours": {"Nb1, Nb2, Nb3 and Nb4": "2 P at 2.54 to 2.56 Å (57° apart), 4 Te at 2.83 to 2.97 Å and 6 Nb at 2.96 to 3.20 Å", "P": "2 P at 2.42 Å and 8 Nb (4 at 2.54, 2 at 2.55 and 2 at 2.56 Å)", "Te1, Te3 and Te4": "4 Nb at 2.83 to 2.96 Å", "Te2": "4 Nb (1 at 2.84, 1 at 2.85 and 2 at 2.97 Å)"}, "lowest_mixture_of_other_formulas": [{"formula": "Nb3Te4", "space_group": "P6_3/m", "share_of_atoms": 0.778, "formation_energy_eV_per_atom": -0.561, "structure_is_from": "the Materials Project"}, {"formula": "NbP", "space_group": "I4_1md", "share_of_atoms": 0.222, "formation_energy_eV_per_atom": -1.126, "structure_is_from": "the Materials Project"}], "energy_above_that_mixture_meV_per_atom": -36}, "structure": {"cell": {"a": 10.548, "b": 18.378, "c": 4.843}, "sites": [["Nb", "4g", 0.0631, 0.1163, 0], ["Nb", "4g", 0.2046, 0.9657, 0], ["Nb", "4h", 0.1001, 0.8927, 0.5], ["Nb", "4h", 0.1878, 0.0581, 0.5], ["P", "4e", 0, 0, 0.2499], ["Te", "4g", 0.1749, 0.8129, 0], ["Te", "4g", 0.1678, 0.602, 0], ["Te", "4h", 0.1059, 0.2057, 0.5], ["Te", "4h", 0.1431, 0.437, 0.5]], "relaxed_in": "r²SCAN+rVV10", "before_relaxation": {"source": "a guess, made by putting other elements into another crystal's structure, and relaxing or resizing it with learned potentials", "space_group": "Pbam", "cell": {"a": 10.987, "b": 19.212, "c": 4.787}, "sites": [["Nb", "4g", 0.0624, 0.1125, 0], ["Nb", "4g", 0.1975, 0.9646, 0], ["Nb", "4h", 0.0954, 0.8954, 0.5], ["Nb", "4h", 0.1838, 0.0546, 0.5], ["P", "4e", 0, 0, 0.2501], ["Te", "4g", 0.1659, 0.8172, 0], ["Te", "4g", 0.1793, 0.5955, 0], ["Te", "4h", 0.1083, 0.1967, 0.5], ["Te", "4h", 0.155, 0.4377, 0.5]]}}, "notes_on_the_results": {"notes": ["Through its 2 P and 4 Te, each Nb shares faces with 6 Nb, an edge with 1 Nb, and corners with 6 Nb (Nb–P/Te–Nb 109 to 141°).", "The strongest bonds, judged by their lengths, form chains, and the shortest contact between those is Te–Te at 3.80 Å.", "The relaxed crystal is itself among the listed phases, one built by analogy with a form of Ta₄PTe₄.", "No lower state came from starting with parallel spins."]}, "run_times": {"relaxation_and_ground_state": ["The learned potential PET-MAD, first guess at the structure, which DFT may not use (36 atoms): 18 s on 4 vCPUs (AMD EPYC).", "r²SCAN+rVV10 single point, 4 runs (36 atoms): from 11 s (12 k-points, spin-polarised) to 36 s (36 k-points, spin-polarised, light settings) on 16 vCPUs, summing to 76 s.", "r²SCAN+rVV10 relaxation, 2 runs (36 atoms): 33 s (96 k-points, 2 steps) and 78 s (42 k-points, 7 steps) on 16 vCPUs (Intel Xeon).", "r²SCAN+rVV10 single point with band energies (36 atoms, 60 k-points, bands at 81 k-points): 84 s on 16 vCPUs (Intel Xeon).", "r²SCAN+rVV10 single point with density of states (36 atoms, 30 k-points, 240-point k-mesh for the density of states): 28 s on 16 vCPUs (AMD EPYC).", "r²SCAN+rVV10+SOC single point with density of states (36 atoms, 30 k-points, 240-point k-mesh for the density of states): 1.8 min on 16 vCPUs (AMD EPYC).", "Together these used 1.8 vCPU-hours."]}}